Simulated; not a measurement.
{"formula": "Al11O15N", "space_group": "P1", "property": "surface energy and band edges", "of": {"face": "(1 -1 1)", "terminations": ["O (out of AlO2), with Al at 0.43 Å beneath it as cut", "2 O, with AlO (out of AlO2) at 0.14 Å and Al at 0.48 Å beneath it as cut"]}, "method": {"name": "r²SCAN on a slab", "program": "dft"}, "notes": ["The cut isn't flat, but goes round some atoms.", "The cut breaks 18.6 Al–O (1.81 to 2.01 Å) bonds per nm², for the two new faces together.", "The slab's two sides differ, so its energy and stress are their means, and any pair of numbers is in the order of the terminations.", "The slab is bare and stoichiometric. A learned potential (PET-OMat) chose its cut.", "The remaining notes are on the crystal's structure and ground state.", "The gap in r²SCAN is typically 20 to 30% too narrow, by our tests."], "caution": "Some of these results are doubtful; see the notes after them.", "structure": {"cell": {"a": 5.58, "b": 5.642, "c": 7.872, "alpha": 89.85, "beta": 88.84, "gamma": 89.77}, "sites": [["Al", "1a", 0, 0, 0], ["Al", "1a", 0.0009, 0.4875, 0.0002], ["Al", "1a", 0.0145, 0.2455, 0.6168], ["Al", "1a", 0.0311, 0.7396, 0.3555], ["Al", "1a", 0.2668, 0.2421, 0.2382], ["Al", "1a", 0.2721, 0.7498, 0.7372], ["Al", "1a", 0.5007, 0.745, 0.1191], ["Al", "1a", 0.5196, 0.236, 0.8568], ["Al", "1a", 0.5343, 0.002, 0.4844], ["Al", "1a", 0.5328, 0.4884, 0.4743], ["Al", "1a", 0.7596, 0.7499, 0.738], ["O", "1a", 0.0163, 0.9745, 0.7453], ["O", "1a", 0.0171, 0.5157, 0.7461], ["O", "1a", 0.035, 0.4869, 0.2278], ["O", "1a", 0.0365, 0.9951, 0.2283], ["O", "1a", 0.242, 0.7405, 0.978], ["O", "1a", 0.2484, 0.2436, 0.9927], ["O", "1a", 0.2812, 0.2465, 0.4818], ["O", "1a", 0.283, 0.7342, 0.4968], ["O", "1a", 0.497, 0.4889, 0.245], ["O", "1a", 0.4975, 0.9958, 0.2508], ["O", "1a", 0.5161, 0.5079, 0.7297], ["O", "1a", 0.7531, 0.2488, 0.4987], ["O", "1a", 0.7619, 0.7383, 0.4896], ["O", "1a", 0.7754, 0.7425, 0.9853], ["O", "1a", 0.7877, 0.2458, 0.972], ["N", "1a", 0.5149, 0.9737, 0.727]], "relaxed_in": "r²SCAN", "starting_structure": "a calculated one from the Materials Project", "slab": {"atoms": 135, "thickness_A": 17.8, "surface_cell": {"a": 7.95, "b": 9.56, "gamma": 113.5}}}, "values": {"mean_surface_energy_J_per_m2": null, "ionisation_energy_eV": null, "electron_affinity_eV": null}, "ground_state": {"method": "r²SCAN", "program": "dft", "energy_above_hull_meV_per_atom": 53, "magnetic_order": "none"}, "notes_on_the_results": {"notes": ["As cut, the slab has an electric field inside, from a polar cut or from charge that passes between its sides, and it wasn't relaxed. Another termination of this face needn't have one. Such a field tilts a slab's levels, and makes its energy depend on its thickness. So its figures are unreliable, and none is given as a value."], "on_the_method": {"known_error": "None applies, since it gives no value."}}, "run_times": {"this_property": ["The learned potential PET-OMat, first guess at the structure, which DFT may not use (27 atoms): 16 s on 4 vCPUs (AMD EPYC).", "The learned potential PET-OMat, screening and relaxations of candidate slabs, 6 runs (at most 128 atoms): from 1.8 min (1 face) to 9.5 min (16 faces) on 16 vCPUs (AMD EPYC), summing to 22 min.", "r²SCAN single point, 28 runs: from 10 s (27 atoms, 4×4×4 k-mesh) to 5.4 min (135 atoms, 60 k-points, cell with vacuum) on 16 vCPUs, summing to 44 min.", "r²SCAN single point (27 atoms, 900 k-points): 1.8 min on 16 vCPUs (AMD EPYC).", "r²SCAN single point (81 atoms, 16 k-points, cell with vacuum): 4 s on one H100 GPU.", "r²SCAN single point (27 atoms, 144 k-points): 31 s on 4 vCPUs (AMD EPYC 9R45).", "r²SCAN relaxation in a fixed cell, 4 runs (cell with vacuum): from 29 s (81 atoms, 6 k-points, 6 steps) to 2.7 min (135 atoms, 25 k-points, 3 steps) on 16 vCPUs (AMD EPYC), summing to 5.7 min.", "r²SCAN single point with band energies (135 atoms, 12 k-points, bands at 22 k-points, cell with vacuum): 2.0 min on 16 vCPUs (AMD EPYC).", "r²SCAN single point with band energies, 2 runs (27 atoms, bands at 1 k-point): 14 s (24 k-points) and 22 s (36 k-points) on 4 vCPUs (AMD EPYC).", "HSE06 single point with band energies (27 atoms, 24 k-points, bands at 1 k-point): 14 s on 16 vCPUs (AMD EPYC).", "HSE06 single point, 2 runs (81 atoms, cell with vacuum): 79 s (6 k-points) and 1.9 min (9 k-points) on 16 vCPUs (AMD EPYC).", "r²SCAN relaxation in a fixed cell (81 atoms, 9 k-points, cell with vacuum, 12 steps): 7 s on one H100 GPU.", "Together these used 21 vCPU-hours and 11 s of an H100.", "These runs were for 6 cuts of its faces together."]}}